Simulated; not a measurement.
{"molecule": "Re(OH)4", "what": "How tetrahydroxorhenium ionises, takes up an electron and breaks into ions, in the gas", "formula": "H4O4Re", "ligands": {"OH": "hydroxo"}, "about": "Each species is calculated as one molecule in vacuum, in its lowest form found. Molecules are chosen to fill series, and some have never been made.", "series": ["The ions of M(OH)4, in the gas", "The ions of ReX4, in the gas", "The ions of Re(OH)ₙ, in the gas", "Ions by the loss of OH from M(OH)4, in the gas", "Ions by the loss of X from ReX4, in the gas", "Ions by the loss of OH from Re(OH)ₙ, in the gas"], "method": {"program": "PySCF 2.15.1, with density fitting. Our own code converges most of its orbitals, by direct minimisation, moves the atoms, and does some of its sums in a faster order.", "structures": "Relaxed in ωB97X-D3(BJ) and def2-TZVP (def2-SVP on C and H past 12 atoms), with core potentials beyond Kr, and with diffuse s and p functions for an anion. Differences of its forces gave the harmonic vibrations. Hirshfeld's charges and spins rest on spherical, spin-restricted Hartree–Fock atoms in their ground configurations, with fractional fillings.", "search": "A neutral's shapes, conformers and spins were searched with the learned potential OrbMol-v2, and then with DFT. Each ion was relaxed in its likely spins, first in def2-SVP, from the neutral's structure, from forms that the potential proposed and, with up to 8 atoms, from stretched and bent ones. It's the lowest form that any start reached, even if its bonds changed. Other isomers weren't searched for, and may lie lower.", "energies": "Differences of single points on those structures, with all electrons and scalar relativity (X2C), in x2c-TZVPPall with diffuse s, p and d functions (on H, x2c-TZVPall with a diffuse s). Each electronic state is the lowest found in ωB97X-D3(BJ), and the other methods start from it. Open shells are unrestricted, and so is a singlet where that was found to lower it. The main method is ωB97M-V, whose VV10 term is added after convergence, and B2GP-PLYP is a double hybrid. Each species has the spin that is lowest in ωB97M-V, unless all three other functionals put another lower. PBE0, and r²SCAN more so, tend to spread a hole or an extra electron too widely, which makes such ions too stable. An anion counts only if it holds its electron, in ωB97M-V and at its own structure, since the energy of one that doesn't depends on the basis.", "CCSD(T)": "On BHandHLYP's determinant of the same state, in x2c-QZVPPall with diffuse s to f functions (on H, x2c-TZVPPall with diffuse s and p). The empty orbitals are cut to the natural ones with fillings over about 10⁻⁴, and MP2 adds the rest. The valence is correlated, with the outer core of groups 1 to 12 and the filled d shell of groups 13 and 14. It isn't extrapolated to a complete basis.", "shared_terms": "Every method's value includes the same spin–orbit shift, from two-component X2C with Boettger's screening, in a split-valence basis, with 30% exact and 70% non-collinear Slater exchange, whose spin part is scaled where a transition metal's spin would otherwise change. In tests that scaling itself lowered a state by up to 0.14 eV (2% of an ionisation energy), and which states had it isn't recorded. The shift can also miss much of a degenerate level's lowering, which matters most in small radicals of heavy metals. Adiabatic values and thresholds are for 0 K, with the same unscaled zero-point energies. Vertical ones have none. An affinity is positive where the anion lies below the neutral.", "neutrals_whose_search_was_refined_in_PBE0-D3(BJ)_in_dft": ["OH"]}, "checks_against_measurements": ["On 24 measured vertical ionisation energies of transition metals' compounds (d⁰ and d¹⁰ halides and oxides, metallocenes and two carbonyls), ωB97M-V is off by a mean of 0.22 eV (2.3%), which passes the limit of 5% that was set beforehand, as do its trends. It had no case like this one, so this counts as unchecked.", "On 23 measured adiabatic ionisation energies of transition metals' compounds (small oxides, carbonyls, Cp compounds and three monofluorides), ωB97M-V is off by a mean of 0.22 eV (2.9%), which passes the limit of 5% that was set beforehand, as do its trends. It had no case like this one, so this counts as unchecked.", "On 36 measured adiabatic electron affinities of transition metals' compounds (mostly oxides and carbonyls, with only two halides), ωB97M-V is off by a mean of 0.20 eV (9.8%), which passes the limit of 12% that was set beforehand, as do its trends. It had no case like this one, so this counts as unchecked.", "On 14 measured vertical detachment energies (two thirds of them of metal halides' closed-shell anions), ωB97M-V is off by a mean of 0.13 eV (2.7%), but that is too few to judge. It gave no value for 1 more. Its mean signed error is -2.0%, and its largest is 0.22 eV. Its differences between related molecules are 17% off, and 5 of the 5 that are clearly not zero have the right sign. The other methods' mean errors are PBE0-D3(BJ) 11.1% on 14, r²SCAN-D4 15.0% on 14, B2GP-PLYP-D3(BJ) 5.4% on 14, CCSD(T) 1.2% on 14.", "On 16 measured thresholds of dissociative ionisation (of halomethanes, three hydrides and three carbonyls), ωB97M-V is off by a mean of 0.25 eV (2.1%), which passes the limit of 3% that was set beforehand, as do its trends. It had no case like this one, so this counts as unchecked.", "Vertical affinities and the other thresholds have no check of their own."], "check_of_the_search": "120 of these molecules, of up to 25 atoms, were drawn at random and calculated again from other starts, with twice the search. Of 63 main-group ones, 59 kept their ionisation energies and adiabatic affinity within 0.05 eV (about 0.5% of an ionisation energy), and in 1 a value changed by over 0.2 eV or only one search found the ion. Of 57 with a transition metal, 54 kept their ionisation energies and adiabatic affinity within 0.05 eV (about 0.5% of an ionisation energy), and in none a value changed by over 0.2 eV or only one search found the ion.", "check_in_a_second_code": "Psi4 1.11 repeated ωB97M-V's single points for 56 small molecules drawn at random, from its own first guess and with no search for the electronic state. Of 99 adiabatic ionisation energies and affinities, 88 agree within 0.02 eV (about 0.2% of an ionisation energy, or 1% of an affinity), and 9 differ by over 0.1 eV. In 8 of those Psi4's total energies are the higher, as they would be if it stopped in a higher state. The median difference is 0.3 meV. ", "doubts": ["Some of these results are doubtful; see the notes after them."], "ionisation": {"vertical_ionisation_energy": {"eV": {"ωB97M-V": 8.65, "PBE0-D3(BJ)": 8.49, "r²SCAN-D4": 8.2, "B2GP-PLYP-D3(BJ)": 8.35, "CCSD(T)": 8.48}, "agreement": "They agree on its sign, and span 0.45 eV (5% of ωB97M-V's).", "of_which_eV": {"spin–orbit": 0.01}}, "adiabatic_ionisation_energy": {"eV": {"ωB97M-V": 7.22, "PBE0-D3(BJ)": 6.99, "r²SCAN-D4": 6.86, "B2GP-PLYP-D3(BJ)": 7.04, "CCSD(T)": 7.29}, "agreement": "They agree on its sign, and span 0.43 eV (6% of ωB97M-V's).", "of_which_eV": {"zero-point": 0.02, "spin–orbit": 0.06}}, "the_ion's_relaxation_from_the_neutral's_structure_in_ωB97M-V_eV": -1.49, "the_orbital_that_is_emptied_in_ωB97M-V": {"percent_on": {"Re 5d": 71, "O 2p": 16, "H 1s": 6}, "rms_radius_Å": 1.4, "note": "One of the two states is a broken-symmetry singlet, which can make this orbital too local.", "without_that_electron_it_is_a": "singlet"}}, "attachment": {"vertical_electron_affinity": {"eV": {"ωB97M-V": 1.1, "PBE0-D3(BJ)": 1.04, "r²SCAN-D4": 0.9, "B2GP-PLYP-D3(BJ)": 1.01, "CCSD(T)": 1.06}, "agreement": "They agree on its sign, and span 0.20 eV (18% of ωB97M-V's).", "of_which_eV": {"spin–orbit": -0.01}}, "adiabatic_electron_affinity": {"eV": {"ωB97M-V": 1.7, "PBE0-D3(BJ)": 1.56, "r²SCAN-D4": 1.44, "B2GP-PLYP-D3(BJ)": 1.58, "CCSD(T)": 1.69}, "agreement": "They agree on its sign, and span 0.26 eV (15% of ωB97M-V's).", "of_which_eV": {"zero-point": 0.05, "spin–orbit": 0.08}}, "anion's_vertical_detachment_energy": {"eV": {"ωB97M-V": 2.19, "PBE0-D3(BJ)": 2.07, "r²SCAN-D4": 1.85, "B2GP-PLYP-D3(BJ)": 2.03, "CCSD(T)": 2.09}, "agreement": "They agree on its sign, and span 0.34 eV (16% of ωB97M-V's).", "of_which_eV": {"spin–orbit": 0.03}}, "the_ion's_relaxation_from_the_neutral's_structure_in_ωB97M-V_eV": -0.47, "the_extra_electron's_orbital_in_the_relaxed_anion_in_ωB97M-V": {"percent_on": {"Re 5d": 71, "O 2p": 26}, "rms_radius_Å": 1.4, "without_that_electron_it_is_a": "doublet"}}, "breaking": {"a_threshold_is": "The least energy that an electron has to bring, for two parts at rest in their lowest forms. An ion can appear later than that, since no barrier or rate of breaking is calculated, and attachment happens only at the molecule's resonances, which aren't calculated either. A negative threshold means that the step gives out energy. To break a bond into neutrals or an ion pair, an electron usually has to excite the molecule first, which can take several eV more than the energy given. Only the breaks that are listed were calculated, and another, such as one within a ligand or the loss of H2 or HX, may need less.", "breaks": [{"parts": [{"species": "Re(OH)3", "name": "trihydroxorhenium", "spins": {"Re(OH)3": "triplet", "Re(OH)3⁺": "quartet", "Re(OH)3⁻": "quartet"}, "in_ωB97M-V_eV": {"adiabatic ionisation energy": 7.57, "adiabatic electron affinity": 0.6}}, {"species": "OH", "name": "hydroxyl radical", "spins": {"OH": "doublet", "OH⁺": "triplet", "OH⁻": "singlet"}, "in_ωB97M-V_eV": {"adiabatic ionisation energy": 12.98, "adiabatic electron affinity": 1.7}}], "thresholds": [{"bond dissociation energy at 0 K": "Re(OH)4 → Re(OH)3 + OH", "eV": {"ωB97M-V": 3.37, "PBE0-D3(BJ)": 3.28, "r²SCAN-D4": 3.44, "B2GP-PLYP-D3(BJ)": 3.41, "CCSD(T)": 3.45}, "agreement": "They agree on its sign, and span 0.17 eV (5% of ωB97M-V's).", "of_which_eV": {"zero-point": -0.16, "spin–orbit": 0.13}}, {"dissociative ionisation": "e⁻ + Re(OH)4 → Re(OH)3⁺ + OH + 2 e⁻", "eV": {"ωB97M-V": 10.95, "PBE0-D3(BJ)": 10.68, "r²SCAN-D4": 10.84, "B2GP-PLYP-D3(BJ)": 10.94, "CCSD(T)": 11.04}, "agreement": "They agree on its sign, and span 0.36 eV (3% of ωB97M-V's).", "of_which_eV": {"zero-point": -0.17, "spin–orbit": 0.12}, "dissociation_energy_of_Re(OH)4⁺_into_these_in_ωB97M-V_eV": 3.73}, {"dissociative ionisation": "e⁻ + Re(OH)4 → Re(OH)3 + OH⁺ + 2 e⁻", "eV": {"ωB97M-V": 16.35, "PBE0-D3(BJ)": 16.24, "r²SCAN-D4": 16.43, "B2GP-PLYP-D3(BJ)": 16.34, "CCSD(T)": 16.38}, "agreement": "They agree on its sign, and span 0.19 eV (1% of ωB97M-V's).", "of_which_eV": {"zero-point": -0.2, "spin–orbit": 0.13}, "dissociation_energy_of_Re(OH)4⁺_into_these_in_ωB97M-V_eV": 9.13}, {"dissociative attachment": "e⁻ + Re(OH)4 → Re(OH)3⁻ + OH", "eV": {"ωB97M-V": 2.78, "PBE0-D3(BJ)": 2.78, "r²SCAN-D4": 2.99, "B2GP-PLYP-D3(BJ)": 2.86, "CCSD(T)": 2.75}, "agreement": "They agree on its sign, and span 0.24 eV (9% of ωB97M-V's).", "of_which_eV": {"zero-point": -0.2, "spin–orbit": 0.16}, "dissociation_energy_of_Re(OH)4⁻_into_these_in_ωB97M-V_eV": 4.48}, {"dissociative attachment": "e⁻ + Re(OH)4 → Re(OH)3 + OH⁻", "eV": {"ωB97M-V": 1.67, "PBE0-D3(BJ)": 1.71, "r²SCAN-D4": 1.82, "B2GP-PLYP-D3(BJ)": 1.67, "CCSD(T)": 1.67}, "agreement": "They agree on its sign, and span 0.15 eV (9% of ωB97M-V's).", "of_which_eV": {"zero-point": -0.15, "spin–orbit": 0.13}, "dissociation_energy_of_Re(OH)4⁻_into_these_in_ωB97M-V_eV": 3.37}, {"ion pair": "e⁻ + Re(OH)4 → Re(OH)3⁺ + OH⁻ + e⁻", "eV": {"ωB97M-V": 9.24, "PBE0-D3(BJ)": 9.1, "r²SCAN-D4": 9.23, "B2GP-PLYP-D3(BJ)": 9.2, "CCSD(T)": 9.26}, "agreement": "They agree on its sign, and span 0.16 eV (2% of ωB97M-V's).", "of_which_eV": {"zero-point": -0.17, "spin–orbit": 0.12}}]}], "notes": ["In ωB97M-V the lowest dissociative ionisation here is e⁻ + Re(OH)4 → Re(OH)3⁺ + OH + 2 e⁻, at 10.95 eV. It's the lowest in the other methods too.", "In ωB97M-V the lowest dissociative attachment here is e⁻ + Re(OH)4 → Re(OH)3 + OH⁻, at 1.67 eV. It's the lowest in the other methods too."]}, "structures": [{"species": "Re(OH)4", "spin": "doublet", "⟨S²⟩_in_ωB97M-V": 0.75, "spins_relaxed": ["doublet", "quartet"], "electronic_energies_of_other_low_spins_over_this_one_eV": {"quartet": {"ωB97M-V": 0.3, "PBE0-D3(BJ)": 0.17, "r²SCAN-D4": 0.24, "B2GP-PLYP-D3(BJ)": 0.35}}, "starts_relaxed": {"by the learned potential": 78, "by DFT": 6}, "in_ωB97X-D3(BJ)": {"parts": [{"part": "Re", "count": 1, "Hirshfeld_charge_e": 0.51, "Hirshfeld_spin": 0.8}, {"part": "OH", "count": 4, "distances_Å": {"Re–O": 1.883}, "Hirshfeld_charge_e": -0.13, "Hirshfeld_spin": 0.05}], "angles_degrees": {"O–Re–O": [90, 176]}, "zero_point_energy_eV": 1.494, "atoms_Å": "Re 0.000 0.000 0.000; O -1.044 1.189 -1.021; H -1.487 1.911 -0.560; O -0.321 1.035 1.540; H 0.067 0.740 2.372; O 0.926 -1.267 1.041; H 1.300 -2.034 0.593; O 0.438 -0.959 -1.560; H 0.118 -0.619 -2.404"}}, {"species": "Re(OH)4⁺", "spin": "singlet", "spins_relaxed": ["singlet", "triplet"], "electronic_energies_of_other_low_spins_over_this_one_eV": {"triplet": {"ωB97M-V": 0.29, "PBE0-D3(BJ)": 0.25, "r²SCAN-D4": 0.33, "B2GP-PLYP-D3(BJ)": 0.37}}, "starts_relaxed": {"by the learned potential": 64, "by DFT": 6}, "in_ωB97X-D3(BJ)": {"parts": [{"part": "Re", "count": 1, "Hirshfeld_charge_e": 0.85}, {"part": "OH", "count": 4, "distances_Å": {"Re–O": 1.805}, "Hirshfeld_charge_e": 0.04}], "angles_degrees": {"O–Re–O": [94, 97, 143]}, "zero_point_energy_eV": 1.51, "atoms_Å": "Re 0.000 0.000 0.000; O -1.405 1.013 -0.510; H -2.349 0.964 -0.310; O 0.398 0.926 1.498; H 0.974 1.685 1.660; O 0.456 -1.601 0.699; H -0.026 -2.435 0.782; O 0.551 -0.337 -1.686; H 1.399 -0.209 -2.132"}}, {"species": "Re(OH)4⁻", "spin": "triplet", "⟨S²⟩_in_ωB97M-V": 2.01, "spins_relaxed": ["singlet", "triplet", "quintet"], "electronic_energies_of_other_low_spins_over_this_one_eV": {"quintet": {"ωB97M-V": 0.07, "PBE0-D3(BJ)": -0.04, "r²SCAN-D4": 0.09, "B2GP-PLYP-D3(BJ)": 0.07}, "singlet": {"ωB97M-V": 0.25, "PBE0-D3(BJ)": 0.26, "r²SCAN-D4": 0.26, "B2GP-PLYP-D3(BJ)": 0.34, "note": "This is a mixture of spins (⟨S²⟩ is 0.91 in ωB97M-V), so the pure singlet's gap may differ much. It's probably about twice as large."}}, "starts_relaxed": {"by the learned potential": 93, "by DFT": 6}, "in_ωB97X-D3(BJ)": {"parts": [{"part": "Re", "count": 1, "Hirshfeld_charge_e": 0.17, "Hirshfeld_spin": 1.65}, {"part": "OH", "count": 2, "distances_Å": {"Re–O": 1.925}, "Hirshfeld_charge_e": -0.25, "Hirshfeld_spin": 0.04}, {"part": "OH", "count": 2, "distances_Å": {"Re–O": 2.01}, "Hirshfeld_charge_e": -0.33, "Hirshfeld_spin": 0.13}], "angles_degrees": {"O–Re–O": [85, 95, 179, 180]}, "zero_point_energy_eV": 1.443, "atoms_Å": "Re 0.000 0.000 0.000; O -1.047 1.245 -1.029; H -1.317 1.972 -0.456; O -0.313 1.258 1.536; H 0.086 0.928 2.345; O 1.064 -1.234 1.024; H 1.334 -1.962 0.451; O 0.308 -1.260 -1.535; H -0.099 -0.935 -2.341"}}], "notes_on_the_results": {"doubts": ["The methods disagree on the spin of Re(OH)4⁻: the quintet is lower in PBE0-D3(BJ), by up to 0.04 eV. The relaxed Re(OH)4⁻ is taken as the triplet in every method.", "The doublet of Re(OH)3⁺ lies too close to its quartet to be sure of its spin.", "In ωB97M-V, Re(OH)4⁺ at the neutral's structure is a mixture of spins (⟨S²⟩ is 0.20, against 0.00 for a pure singlet), and no energy is corrected for that."]}, "run_times": ["search over shapes, conformers and spins, with the learned potential OrbMol-v2, 2 runs (7 to 9 atoms): 43 to 77 s each on 4 vCPUs (AMD EPYC).", "ωB97X-D3(BJ) relaxations of a neutral species, with its vibrations, and its single points in four functionals and with spin–orbit coupling, and its ions at that structure, its Hartree–Fock orbitals and its dipole in small fields, in PySCF (9 atoms): 1,428 s on 8 vCPUs (AMD EPYC).", "CCSD(T) in a quadruple-zeta basis, in PySCF, 12 runs (7 to 9 atoms): 313 to 2,471 s each on 16 vCPUs (AMD EPYC, Intel Xeon).", "search over the ions' shapes, conformers and spins, with the learned potential OrbMol-v2, 2 runs (7 to 9 atoms): 55 to 115 s each on 4 vCPUs (AMD EPYC).", "ωB97X-D3(BJ) relaxations of a cation, with its vibrations, and its single points in four functionals and with spin–orbit coupling, in PySCF (9 atoms): 650 s on 8 vCPUs (AMD EPYC).", "ωB97X-D3(BJ) relaxations of an anion, with its vibrations, and its single points in four functionals and with spin–orbit coupling, in PySCF (9 atoms): 1,052 s on 8 vCPUs (AMD EPYC).", "ωB97X-D3(BJ) relaxations of a neutral species, with its vibrations, and its single points in four functionals and with spin–orbit coupling, and its ions at that structure, its Hartree–Fock orbitals and its dipole in small fields, in PySCF, 2 runs (2 to 7 atoms): 21 to 1,912 s each on 4 vCPUs (AMD EPYC).", "ωB97X-D3(BJ) relaxations of a cation, with its vibrations, and its single points in four functionals and with spin–orbit coupling, in PySCF, 2 runs (2 to 7 atoms): 16 to 744 s each on 4 vCPUs (AMD EPYC).", "ωB97X-D3(BJ) relaxations of an anion, with its vibrations, and its single points in four functionals and with spin–orbit coupling, in PySCF, 2 runs (2 to 7 atoms): 16 to 1,862 s each on 4 vCPUs (AMD EPYC).", "CCSD(T) in a quadruple-zeta basis, in PySCF, 3 runs (2 atoms): 8 s each on 4 vCPUs (AMD EPYC).", "a repeat of two charges' ωB97M-V single points, for the orbital between them, in PySCF (9 atoms): 186 s on 8 vCPUs (AMD EPYC)."]}